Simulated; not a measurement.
{"series": "Ions by the loss of NHtBu from MMe3(NHtBu), in the gas", "what_changes": "the central atom, M", "about": "These values are gathered from the members' own records, and the series may have further members that aren't given here. A pair of members is compared in the methods that have both. The methods disagree on it if two put it in opposite orders, each by more than any stated margin, and it's otherwise too close to tell if one is within that margin. Signs are counted likewise. A percentage is null where the mean size is within the margin. Agreement between methods doesn't show that they're right.", "quantities": [{"quantity": "the threshold at 0 K of dissociative attachment, with the electron on what is lost, in eV", "methods_and_checks": ["A threshold is the least energy that an electron has to bring for the parts at rest, with no barrier or resonance calculated, and a negative one means that the step gives out energy. Single points in PySCF, in a triple-zeta basis with diffuse functions (quadruple zeta for CCSD(T)), on ωB97X-D3(BJ) structures, with a shared spin–orbit shift and, unless the value is vertical, zero-point energy. A member may never have been made. Each ion has the lowest form that any start reached. Other isomers weren't searched for, and may lie lower. Thresholds of attachment aren't checked against measurements."], "members": [{"member": "e⁻ + SiMe3(NHtBu) → SiMe3 + NHtBu⁻", "ωB97M-V": 3.72, "PBE0-D3(BJ)": 3.54, "r²SCAN-D4": 3.39, "B2GP-PLYP-D3(BJ)": 3.61, "CCSD(T)": 3.59}, {"member": "e⁻ + GeMe3(NHtBu) → GeMe3 + NHtBu⁻", "ωB97M-V": 2.79, "PBE0-D3(BJ)": 2.76, "r²SCAN-D4": 2.61, "B2GP-PLYP-D3(BJ)": 2.84}, {"member": "e⁻ + SnMe3(NHtBu) → SnMe3 + NHtBu⁻", "ωB97M-V": 2.34, "PBE0-D3(BJ)": 2.31, "r²SCAN-D4": 2.15, "B2GP-PLYP-D3(BJ)": 2.36}], "agreement": {"margin": 0.05, "all methods": {"on_each_member's_sign": {"agree": 3, "disagree": 0}, "on_each_pair's_order": {"agree": 3, "disagree": 0}}, "PBE0-D3(BJ) against ωB97M-V": {"on_each_member's_sign": {"agree": 3, "disagree": 0}, "on_each_pair's_order": {"agree": 3, "disagree": 0}, "mean_difference": -0.08, "mean_absolute_difference_as_percent_of_the_mean_size": 2.7, "mean_absolute_difference_in_changes_between_members_as_percent_of_their_mean_size": 10.9}, "r²SCAN-D4 against ωB97M-V": {"on_each_member's_sign": {"agree": 3, "disagree": 0}, "on_each_pair's_order": {"agree": 3, "disagree": 0}, "mean_difference": -0.233, "mean_absolute_difference_as_percent_of_the_mean_size": 7.9, "mean_absolute_difference_in_changes_between_members_as_percent_of_their_mean_size": 10.9}, "B2GP-PLYP-D3(BJ) against ωB97M-V": {"on_each_member's_sign": {"agree": 3, "disagree": 0}, "on_each_pair's_order": {"agree": 3, "disagree": 0}, "mean_difference": -0.0133, "mean_absolute_difference_as_percent_of_the_mean_size": 2.0, "mean_absolute_difference_in_changes_between_members_as_percent_of_their_mean_size": 11.6}}}, {"quantity": "the threshold at 0 K of dissociative ionisation, in eV", "methods_and_checks": ["A threshold is the least energy that an electron has to bring for the parts at rest, with no barrier or resonance calculated, and a negative one means that the step gives out energy. Single points in PySCF, in a triple-zeta basis with diffuse functions (quadruple zeta for CCSD(T)), on ωB97X-D3(BJ) structures, with a shared spin–orbit shift and, unless the value is vertical, zero-point energy. A member may never have been made. Each ion has the lowest form that any start reached. Other isomers weren't searched for, and may lie lower. The check that follows covers only the members that are marked as within it. On 16 measured thresholds of dissociative ionisation (of halomethanes, three hydrides and three carbonyls), ωB97M-V is off by a mean of 0.25 eV (2.1%), which passes the limit of 3% that was set beforehand, as do its trends."], "members": [{"member": "e⁻ + SiMe3(NHtBu) → SiMe3⁺ + NHtBu + 2 e⁻", "ωB97M-V": 10.5, "PBE0-D3(BJ)": 10.38, "r²SCAN-D4": 10.31, "B2GP-PLYP-D3(BJ)": 10.5, "CCSD(T)": 10.66}, {"member": "e⁻ + GeMe3(NHtBu) → GeMe3⁺ + NHtBu + 2 e⁻", "ωB97M-V": 9.77, "PBE0-D3(BJ)": 9.63, "r²SCAN-D4": 9.6, "B2GP-PLYP-D3(BJ)": 9.82}, {"member": "e⁻ + SnMe3(NHtBu) → SnMe3⁺ + NHtBu + 2 e⁻", "ωB97M-V": 9.38, "PBE0-D3(BJ)": 9.21, "r²SCAN-D4": 9.18, "B2GP-PLYP-D3(BJ)": 9.38}], "agreement": {"margin": 0.05, "all methods": {"on_each_member's_sign": {"agree": 3, "disagree": 0}, "on_each_pair's_order": {"agree": 3, "disagree": 0}}, "PBE0-D3(BJ) against ωB97M-V": {"on_each_member's_sign": {"agree": 3, "disagree": 0}, "on_each_pair's_order": {"agree": 3, "disagree": 0}, "mean_difference": -0.143, "mean_absolute_difference_as_percent_of_the_mean_size": 1.5, "mean_absolute_difference_in_changes_between_members_as_percent_of_their_mean_size": 4.5}, "r²SCAN-D4 against ωB97M-V": {"on_each_member's_sign": {"agree": 3, "disagree": 0}, "on_each_pair's_order": {"agree": 3, "disagree": 0}, "mean_difference": -0.187, "mean_absolute_difference_as_percent_of_the_mean_size": 1.9, "mean_absolute_difference_in_changes_between_members_as_percent_of_their_mean_size": 2.7}, "B2GP-PLYP-D3(BJ) against ωB97M-V": {"on_each_member's_sign": {"agree": 3, "disagree": 0}, "on_each_pair's_order": {"agree": 3, "disagree": 0}, "mean_difference": 0.0167, "mean_absolute_difference_as_percent_of_the_mean_size": 0.2, "mean_absolute_difference_in_changes_between_members_as_percent_of_their_mean_size": 4.5}}}, {"quantity": "the threshold at 0 K of dissociative attachment, with the electron on what remains, in eV", "methods_and_checks": ["A threshold is the least energy that an electron has to bring for the parts at rest, with no barrier or resonance calculated, and a negative one means that the step gives out energy. Single points in PySCF, in a triple-zeta basis with diffuse functions (quadruple zeta for CCSD(T)), on ωB97X-D3(BJ) structures, with a shared spin–orbit shift and, unless the value is vertical, zero-point energy. A member may never have been made. Each ion has the lowest form that any start reached. Other isomers weren't searched for, and may lie lower. Thresholds of attachment aren't checked against measurements."], "members": [{"member": "e⁻ + SiMe3(NHtBu) → SiMe3⁻ + NHtBu", "ωB97M-V": 3.53, "PBE0-D3(BJ)": 3.43, "r²SCAN-D4": 3.33, "B2GP-PLYP-D3(BJ)": 3.57, "CCSD(T)": 3.49}, {"member": "e⁻ + GeMe3(NHtBu) → GeMe3⁻ + NHtBu", "ωB97M-V": 2.31, "PBE0-D3(BJ)": 2.27, "r²SCAN-D4": 2.11, "B2GP-PLYP-D3(BJ)": 2.4}, {"member": "e⁻ + SnMe3(NHtBu) → SnMe3⁻ + NHtBu", "ωB97M-V": 1.52, "PBE0-D3(BJ)": 1.44, "r²SCAN-D4": 1.27, "B2GP-PLYP-D3(BJ)": 1.53}], "agreement": {"margin": 0.05, "all methods": {"on_each_member's_sign": {"agree": 3, "disagree": 0}, "on_each_pair's_order": {"agree": 3, "disagree": 0}}, "PBE0-D3(BJ) against ωB97M-V": {"on_each_member's_sign": {"agree": 3, "disagree": 0}, "on_each_pair's_order": {"agree": 3, "disagree": 0}, "mean_difference": -0.0733, "mean_absolute_difference_as_percent_of_the_mean_size": 3.0, "mean_absolute_difference_in_changes_between_members_as_percent_of_their_mean_size": 3.0}, "r²SCAN-D4 against ωB97M-V": {"on_each_member's_sign": {"agree": 3, "disagree": 0}, "on_each_pair's_order": {"agree": 3, "disagree": 0}, "mean_difference": -0.217, "mean_absolute_difference_as_percent_of_the_mean_size": 8.8, "mean_absolute_difference_in_changes_between_members_as_percent_of_their_mean_size": 2.5}, "B2GP-PLYP-D3(BJ) against ωB97M-V": {"on_each_member's_sign": {"agree": 3, "disagree": 0}, "on_each_pair's_order": {"agree": 3, "disagree": 0}, "mean_difference": 0.0467, "mean_absolute_difference_as_percent_of_the_mean_size": 1.9, "mean_absolute_difference_in_changes_between_members_as_percent_of_their_mean_size": 4.0}}}]}